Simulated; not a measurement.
{"formula": "Cd4ZnO5", "space_group": "I4", "property": "dielectric response", "method": {"name": "r²SCAN perturbation theory, at 0 K", "program": "dft", "known_error": "In our tests against measurements, in r²SCAN, electronic permittivities of main-group and closed-shell compounds were typically 4% too high (65 crystals), and static ones from 20 to 40 were 16% off (20, mostly measured at room temperature)."}, "notes": ["The indices and the reflectance, at normal incidence, hold well below the gap and above the vibrations, and the polarisability is by Clausius and Mossotti's relation. A single permittivity is a mean over directions, and the single index and the reflectance follow from the mean electronic permittivity. The principal indices are listed lowest first, and the birefringence is their spread.", "Tensors have x along a and y in the plane of a and b, and a Born tensor is that of the atom at its site's listed position, with a row for each direction of the field. An element's sites are numbered in the structure's order.", "The listed frequencies are harmonic, at Γ and transverse, with each degenerate set given once. Stability away from Γ wasn't calculated.", "The static permittivity is for a cell that keeps its shape, so it leaves out any part from a piezoelectric strain.", "The remaining notes are on the crystal's structure and ground state.", "The gap of an oxide of Zn, Cd, In or tetravalent Sn in r²SCAN is often half the real one."], "caution": "Some of these results are doubtful; see the notes after them.", "structure": {"cell": {"a": 7.285, "c": 4.677}, "sites": [["Cd", "8c", 0.0985, 0.2977, 0], ["Zn", "2a", 0, 0, 0.4823], ["O", "2a", 0, 0, 0.0239], ["O", "8c", 0.0885, 0.2823, 0.5037]], "relaxed_in": "r²SCAN", "starting_structure": "a calculated one from the Alexandria database"}, "values": {"static_permittivity": 22.3, "electronic_permittivity": 5.69, "ionic_permittivity": 16.6, "refractive_index": 2.39, "principal_refractive_indices": [2.382, 2.387, 2.387], "birefringence": 0.005, "reflectance_below_the_gap": 0.167, "electronic_polarisability_Å3_per_formula_unit": 18.1, "static_permittivity_tensor": [[20.5, 0, 0], [0, 20.5, 0], [0, 0, 25.8]], "electronic_permittivity_tensor": [[5.7, 0, 0], [0, 5.7, 0], [0, 0, 5.67]], "born_charges_e": [{"site": "Cd", "mean": 2.43, "tensor": [[2.4, 0.05, -0.01], [0.05, 2.45, -0.02], [0, -0.02, 2.45]]}, {"site": "Zn", "mean": 2.44, "tensor": [[2.53, -0.01, 0], [0.01, 2.53, 0], [0, 0, 2.27]]}, {"site": "O1", "mean": -2.43, "tensor": [[-2.45, -0.01, 0], [0.01, -2.45, 0], [0, 0, -2.39]]}, {"site": "O2", "mean": -2.43, "tensor": [[-2.43, -0.01, -0.01], [-0.02, -2.45, -0.02], [-0.03, -0.04, -2.42]]}], "infrared_active_frequencies_cm-1": [116, 120, 123, 124, 171, 182, 200, 235, 314, 344, 356, 365, 389, 432], "permittivity_that_each_adds": [0.03, 0.17, 1.84, 0.32, 0.18, 0.97, 3.89, 7.65, 0.11, 0.65, 0.47, 0.09, 0.01, 0.22], "other_optical_frequencies_cm-1": [118, 135, 155, 204, 360, 446], "highest_polar_longitudinal_frequency_cm-1": 493}, "ground_state": {"method": "r²SCAN", "program": "dft", "energy_above_hull_meV_per_atom": 51, "magnetic_order": "none"}, "notes_on_the_results": {"notes": ["The k-mesh may be coarse for the vibrations. It wasn't refined further, since a small error in their forces would change the static permittivity by under 4%.", "The least direct gap is only 1.35 eV in r²SCAN, whose gaps are usually too narrow, so the electronic permittivity and the figures that grow with it may be too large. In our tests r²SCAN's ε∞ was 7% above measurement in GaAs, but 29% in Cu₂O, whose band edge has d states.", "Of the 16.6 that the ions add to the mean permittivity, 7.65 comes from the vibration at 235 cm⁻¹ (kinetic energy 86% O and 13% Cd), 3.89 from that at 200 cm⁻¹ (80% O and 16% Cd) and 1.84 from that at 123 cm⁻¹ (81% Zn). The lowest vibration that adds 0.1 or more is at 120 cm⁻¹ (88% Cd), and adds 0.17. The polar vibrations' mean frequency, weighted by what each adds and taken over inverse squares, is 195 cm⁻¹.", "The lowest optical vibration's kinetic energy is 98% Cd, and the highest one's 98% O.", "With so narrow a gap the electronic permittivity can be far off."]}, "run_times": {"this_property": ["r²SCAN DFPT Γ-point phonons, permittivity and Born charges with their ground state (10 atoms, 180 k-points, 640-point k-mesh for the density and further k-points of its own for the field's response): 1.9 min on 16 vCPUs (Intel Xeon)."]}}